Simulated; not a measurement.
{"material": "P6₃/mmc Be(0001) on P6₃/mmc La(0001)", "family": "joints between two conductors", "design": {"substrate": "La", "film": "Be", "fit": 1}, "method": "One abrupt interface between two stoichiometric slabs in vacuum, at 0 K, with the film strained to the substrate. Indices are on the axes of each space group's standard setting. Each crystal was relaxed beforehand in r²SCAN+rVV10 in VASP. The learned potential PET-MAD ranked its faces and endings, and with D3 chose the arrangement, and but for magnetic metals and some other magnets set the film's thinning and inner displacements and each slab's far face, which DFT holds as they are. r²SCAN+rVV10 in our DFT code (PAW, 480 eV, dipole correction) relaxed up to 6 Å on each side of the interface, and the same atoms of each slab alone, for up to three pairs of endings. The values are those of the pair with the highest work of separation less the cost of its two cuts, which is the potential's less what the bare slabs gain in DFT.", "check_against_measurements": {"summary": "The works were compared with published values for 30 pairs. The 6 pairs of solid elements, whose values rest on estimated surface energies, were 0.27 J/m² off (root mean square), but the 24 of a metal on a carbide, nitride or boride, mostly measured as liquid drops and then raised by 28% (the median by which the solid metals' calculated surface energies exceed their liquids' measured surface tensions), were 1.3 J/m² too high on average, and their differences hardly beat predicting none (1.15 against 1.26 J/m²). The work functions of 41 faces, nearly all of elements, were 0.31 eV off, and 0.11 eV too low on average. Works between other compounds, and the distance, are unchecked. About a fifth of the library was added after this comparison: most of its magnets, ordered alloys and semimetals, every crystal of over 24 atoms, and those with Pr, Nd or a noble gas.", "properties": {"work of separation": {"bar": "missed, with an error in a change of 1.18 J/m², against a bar of 0.45 and 1.44 for predicting no change", "least_change_taken_as_resolved": "1.45 J/m²"}, "contact potential": {"bar": "missed, with an error in a change of 0.41 eV, against a bar of 0.30 and 0.82 for predicting no change", "least_change_taken_as_resolved": "0.45 eV"}}}, "warnings": ["Nothing tests how far the two crystals would react in time, or whether this interface could be grown. Other faces, endings or oxygen contents can give very different values."], "caution": "Some of these results are doubtful; see the notes after them.", "substrate": {"formula": "La", "space_group": "P6_3/mmc", "lattice_lengths_A": [3.75, 3.75, 11.956], "face": "(0001)", "cells_in_the_ending": 1, "outer_planes_before_relaxing": "La, La at 3.0 Å", "bare_work_function_eV": 3.4}, "film": {"formula": "Be", "space_group": "P6_3/mmc", "lattice_lengths_A": [2.261, 2.261, 3.574], "face": "(0001)", "cells_in_the_ending": 1, "outer_planes_before_relaxing": "Be, Be at 1.8 Å", "note": "The lattice lengths are the unstrained crystal's, and the bare levels the strained film's.", "bare_work_function_eV": 5.42}, "fit": "19 cells of Be(0001) on 7 of La(0001), with [7-810] along [5-4-10], in 85.3 Å² and 142 atoms; the film is strained by +0.7% and +0.7% in the plane and +0.1% along its normal", "values": {"work_of_separation_J_per_m2": 2.81, "shortest_distance_across_A": 2.8, "contact_potential_eV": 2.02}, "standard_errors": {}, "definitions": {"work_of_separation_J_per_m2": "The energy to part the interface into two relaxed slabs, with the film still strained.", "shortest_distance_across_A": "The shortest distance between an atom of the substrate and one of the film.", "contact_potential_eV": "The film's work function less the substrate's, on the bare faces that join."}, "search": ["the learned potential PET-MAD, with D3's dispersion, relaxed 32 placings, and has a work of separation of 2.54 J/m² for this one", "La ends, before relaxing and in one cell of its face, in La, La at 3.0 Å", "Be ends, before relaxing and in one cell of its face, in Be, Be at 1.8 Å"], "other_endings": [], "bonding": "shortest distance across 2.80 Å (Be–La, the film's atom first); contacts within 1.17 times their covalent radii and 0.7 Å of both atoms' shortest: Be–La 31.7 per nm² at 2.80–3.51 Å", "structure": {"cell_A": [[-1.875, 9.743, 0.0], [-7.501, -6.496, 0.0], [0.0, 0.0, 33.6]], "symbols": "La La La La La La La La La La La La La La La La La La La La La La La La La La La La Be Be Be Be Be Be Be Be Be Be Be Be Be Be Be Be Be Be Be Be Be Be Be Be Be Be Be Be Be Be Be Be Be Be Be Be Be Be Be Be Be Be Be Be Be Be Be Be Be Be Be Be Be Be Be Be Be Be Be Be Be Be Be Be Be Be Be Be Be Be Be Be Be Be Be Be Be Be Be Be Be Be Be Be Be Be Be Be Be Be Be Be Be Be Be Be Be Be Be Be Be Be Be Be Be Be Be Be Be Be Be Be Be Be", "substrate_atoms": 28, "positions_from_the_learned_potential_A": [[-5.62, -1.09, 6.74], [-5.61, -3.26, 9.51], [-5.46, -1.06, 12.64], [-0.96, 4.01, 15.31], [-7.5, 2.16, 6.74], [-7.49, -0.01, 9.51], [-7.27, 2.17, 12.57], [-2.67, 7.05, 15.12], [-3.75, 2.16, 6.74], [-3.74, -0.01, 9.51], [-3.54, 2.16, 12.34], [-6.26, 0.66, 15.31], [-5.62, 5.41, 6.74], [-5.61, 3.24, 9.51], [-5.44, 5.41, 12.51], [-8.34, 3.81, 15.16], [-7.5, -4.34, 6.74], [-9.36, 3.24, 9.51], [-7.3, -4.31, 12.35], [-2.52, 0.34, 15.3], [-1.87, 5.41, 6.74], [-1.86, 3.24, 9.51], [-1.68, 5.43, 12.56], [-4.54, 3.79, 15.2], [-1.87, -1.09, 6.74], [-3.74, 6.48, 9.51], [-1.68, -1.06, 12.52], [-4.72, -2.8, 15.31], [-5.28, -1.7, 26.86], [-6.57, -1.42, 25.03], [-5.29, -1.7, 23.24], [-6.57, -1.42, 21.47], [-5.29, -1.67, 19.69], [-6.55, -1.43, 17.79], [-1.63, 5.65, 26.86], [-2.92, 5.93, 25.03], [-1.64, 5.65, 23.24], [-2.92, 5.93, 21.46], [-1.64, 5.65, 19.69], [-2.9, 5.9, 17.84], [-7.46, -2.39, 26.86], [-1.24, 4.39, 25.03], [-7.46, -2.39, 23.24], [-1.24, 4.4, 21.47], [-7.42, -2.4, 19.69], [-1.22, 4.38, 18.02], [-5.78, -3.93, 26.86], [-7.06, -3.64, 25.03], [-5.78, -3.92, 23.24], [-7.06, -3.64, 21.47], [-5.78, -3.93, 19.69], [-7.03, -3.65, 17.79], [-5.48, 6.5, 26.86], [-4.89, -2.96, 25.03], [-5.48, 6.5, 23.24], [-4.89, -2.96, 21.47], [-5.46, 6.5, 19.69], [-4.88, -2.94, 18.02], [-3.8, 4.96, 26.86], [-5.09, 5.25, 25.03], [-3.81, 4.96, 23.24], [-5.09, 5.25, 21.46], [-3.8, 4.97, 19.67], [-5.07, 5.28, 17.83], [-2.13, 3.42, 26.86], [-3.41, 3.71, 25.03], [-2.13, 3.43, 23.24], [-3.41, 3.71, 21.47], [-2.14, 3.42, 19.7], [-3.39, 3.7, 17.9], [-0.45, 1.88, 26.86], [-1.73, 2.17, 25.03], [-0.45, 1.89, 23.24], [-1.73, 2.17, 21.47], [-0.45, 1.9, 19.67], [-1.74, 2.18, 17.83], [-8.15, 3.59, 26.86], [-7.56, -5.86, 25.03], [-8.15, 3.6, 23.24], [-7.55, -5.86, 21.47], [-8.14, 3.6, 19.66], [-7.58, -5.85, 17.88], [-6.47, 2.06, 26.86], [-7.75, 2.34, 25.03], [-6.47, 2.06, 23.24], [-7.76, 2.34, 21.46], [-6.48, 2.07, 19.69], [-7.75, 2.32, 17.81], [-5.98, 4.28, 26.86], [-7.26, 4.56, 25.03], [-5.98, 4.28, 23.24], [-7.26, 4.56, 21.46], [-5.97, 4.29, 19.66], [-7.22, 4.59, 17.82], [-4.3, 2.74, 26.86], [-5.58, 3.03, 25.03], [-4.3, 2.74, 23.24], [-5.58, 3.03, 21.47], [-4.31, 2.73, 19.67], [-5.61, 3.01, 17.85], [-2.62, 1.2, 26.86], [-3.91, 1.49, 25.03], [-2.62, 1.2, 23.24], [-3.9, 1.49, 21.47], [-2.63, 1.23, 19.69], [-3.93, 1.5, 17.79], [-0.94, -0.34, 26.86], [-2.23, -0.05, 25.03], [-0.94, -0.33, 23.24], [-2.22, -0.05, 21.47], [-0.93, -0.33, 19.69], [-2.24, -0.03, 18.01], [-8.64, 1.37, 26.86], [-2.43, 8.15, 25.03], [-8.64, 1.37, 23.24], [-2.42, 8.16, 21.46], [-8.64, 1.37, 19.65], [-2.43, 8.2, 17.84], [-6.96, -0.17, 26.86], [-8.25, 0.12, 25.03], [-6.96, -0.16, 23.24], [-8.25, 0.12, 21.46], [-6.98, -0.19, 19.69], [-8.25, 0.09, 17.79], [-4.79, 0.52, 26.86], [-6.08, 0.8, 25.03], [-4.79, 0.52, 23.24], [-6.08, 0.8, 21.47], [-4.78, 0.52, 19.69], [-6.09, 0.8, 18.02], [-3.11, -1.02, 26.86], [-4.4, -0.73, 25.03], [-3.12, -1.02, 23.24], [-4.4, -0.73, 21.47], [-3.13, -1.03, 19.68], [-4.41, -0.71, 17.79], [-3.31, 7.18, 26.86], [-2.72, -2.27, 25.03], [-3.31, 7.19, 23.24], [-2.72, -2.27, 21.46], [-3.31, 7.2, 19.66], [-2.72, -2.23, 17.78]], "relaxed_positions_A": [[-5.62, -1.09, 6.74], [-5.61, -3.26, 9.51], [-5.56, -1.05, 12.56], [-0.03, 4.57, 15.52], [-7.5, 2.16, 6.74], [-7.49, -0.01, 9.51], [-7.45, 2.19, 12.58], [-1.89, 7.88, 15.55], [-3.75, 2.16, 6.74], [-3.74, -0.01, 9.51], [-3.7, 2.17, 12.56], [-5.64, 1.25, 15.59], [-5.62, 5.41, 6.74], [-5.61, 3.24, 9.51], [-5.56, 5.44, 12.56], [-7.37, 4.59, 15.56], [-7.5, -4.34, 6.74], [-9.36, 3.24, 9.51], [-7.45, -4.31, 12.56], [-1.83, 1.27, 15.51], [-1.87, 5.41, 6.74], [-1.86, 3.24, 9.51], [-1.82, 5.44, 12.56], [-3.67, 4.48, 15.53], [-1.87, -1.09, 6.74], [-3.74, 6.48, 9.51], [-1.81, -1.07, 12.54], [-3.75, -1.99, 15.51], [-4.95, -1.39, 27.28], [-6.23, -1.1, 25.45], [-4.95, -1.39, 23.67], [-6.23, -1.1, 21.87], [-4.95, -1.38, 20.07], [-6.22, -1.08, 18.2], [-1.29, 5.96, 27.28], [-2.58, 6.25, 25.45], [-1.3, 5.97, 23.67], [-2.58, 6.25, 21.87], [-1.3, 5.97, 20.07], [-2.59, 6.25, 18.19], [-7.12, -2.07, 27.28], [-0.9, 4.71, 25.45], [-7.12, -2.07, 23.67], [-0.9, 4.71, 21.87], [-7.11, -2.08, 20.06], [-0.93, 4.72, 18.3], [-5.44, -3.61, 27.28], [-6.73, -3.32, 25.45], [-5.44, -3.61, 23.67], [-6.72, -3.32, 21.87], [-5.45, -3.61, 20.08], [-6.72, -3.33, 18.2], [-5.14, 6.82, 27.28], [-4.55, -2.64, 25.45], [-5.15, 6.82, 23.67], [-4.55, -2.63, 21.87], [-5.15, 6.81, 20.07], [-4.58, -2.64, 18.28], [-3.46, 5.28, 27.28], [-4.75, 5.57, 25.45], [-3.47, 5.28, 23.67], [-4.75, 5.57, 21.87], [-3.47, 5.29, 20.07], [-4.78, 5.57, 18.2], [-1.79, 3.74, 27.28], [-3.07, 4.03, 25.45], [-1.79, 3.74, 23.67], [-3.07, 4.03, 21.87], [-1.79, 3.74, 20.08], [-3.08, 4.02, 18.32], [-0.11, 2.2, 27.28], [-1.4, 2.49, 25.45], [-0.11, 2.2, 23.67], [-1.39, 2.49, 21.87], [-0.11, 2.2, 20.06], [-1.4, 2.51, 18.23], [-7.81, 3.91, 27.28], [-7.22, -5.55, 25.45], [-7.81, 3.91, 23.67], [-7.22, -5.54, 21.87], [-7.83, 3.89, 20.07], [-7.24, -5.56, 18.18], [-6.13, 2.37, 27.28], [-7.42, 2.66, 25.45], [-6.13, 2.38, 23.67], [-7.41, 2.66, 21.87], [-6.14, 2.39, 20.08], [-7.42, 2.65, 18.16], [-5.64, 4.59, 27.28], [-6.92, 4.88, 25.45], [-5.64, 4.6, 23.67], [-6.92, 4.88, 21.87], [-5.63, 4.59, 20.07], [-6.93, 4.88, 18.35], [-3.96, 3.06, 27.28], [-5.24, 3.34, 25.45], [-3.96, 3.06, 23.67], [-5.24, 3.35, 21.87], [-3.98, 3.05, 20.07], [-5.27, 3.35, 18.17], [-2.28, 1.52, 27.28], [-3.57, 1.8, 25.45], [-2.28, 1.52, 23.67], [-3.56, 1.81, 21.87], [-2.29, 1.52, 20.06], [-3.59, 1.82, 18.18], [-0.6, -0.02, 27.28], [-1.89, 0.27, 25.45], [-0.61, -0.02, 23.67], [-1.89, 0.27, 21.87], [-0.61, -0.02, 20.08], [-1.9, 0.25, 18.27], [-8.3, 1.69, 27.28], [-2.09, 8.47, 25.45], [-8.3, 1.69, 23.67], [-2.08, 8.48, 21.87], [-8.29, 1.68, 20.07], [-2.09, 8.48, 18.33], [-6.62, 0.15, 27.28], [-7.91, 0.44, 25.45], [-6.63, 0.15, 23.67], [-7.91, 0.44, 21.87], [-6.64, 0.14, 20.08], [-7.9, 0.43, 18.18], [-4.45, 0.83, 27.28], [-5.74, 1.12, 25.45], [-4.45, 0.84, 23.67], [-5.74, 1.13, 21.87], [-4.44, 0.83, 20.08], [-5.75, 1.13, 18.38], [-2.77, -0.7, 27.28], [-4.06, -0.42, 25.45], [-2.78, -0.7, 23.67], [-4.06, -0.41, 21.87], [-2.78, -0.71, 20.07], [-4.06, -0.39, 18.2], [-2.97, 7.5, 27.28], [-2.38, -1.96, 25.45], [-2.97, 7.5, 23.67], [-2.38, -1.95, 21.87], [-2.98, 7.49, 20.08], [-2.38, -1.96, 18.24]], "largest_force_eV_per_A": 0.05}, "notes_on_the_results": {"warnings": ["The joined cell has rearranged, moving an atom of La in La by 2.3 Å, and another search could end elsewhere.", "Alone, the slab of La has rearranged, moving an atom of La by 2.1 Å, much as in the joined cell. Its bare levels are that slab's, and the work is measured against it."]}, "run_times": ["structure search with the learned potential PET-MAD and D3 (142 atoms): 597 s on 16 vCPUs (AMD EPYC).", "r²SCAN+rVV10 relaxation of a slab in our DFT code (142 atoms): 901 s on 16 vCPUs (AMD EPYC).", "r²SCAN+rVV10 relaxation of a slab in our DFT code, 2 runs (28 to 142 atoms): 101 to 767 s each on 16 vCPUs (AMD EPYC).", "r²SCAN+rVV10 single point of a slab in our DFT code, 2 runs (28 to 142 atoms): 126 to 592 s each on 16 vCPUs (AMD EPYC, Intel Xeon).", "r²SCAN+rVV10 relaxation of a slab in our DFT code (114 atoms): 49 s on 16 vCPUs (AMD EPYC).", "r²SCAN+rVV10 single point of a slab in our DFT code (114 atoms): 26 s on 16 vCPUs (Intel Xeon)."]}